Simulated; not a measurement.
{"formula": "Li2CeMoF8", "space_group": "P-1", "property": "Bader charges", "method": {"name": "r²SCAN+U (U = 1 eV on Ce and 2.7 eV on Mo), with Bader's analysis of the density", "program": "our DFT code", "known_error": "In our tests on over 100 crystals, our DFT code's and VASP's mean charges of an element differed by 0.01 e in the median, and by about 0.3 e at most, in perchlorates, where our DFT code's match a calculation with all the electrons."}, "notes": ["A Bader charge is not an oxidation state: in a salt it's usually smaller, and in an alloy it also counts how the atoms share the space.", "Our own script averages the atoms' charges, and gives any maximum of the density on a bond between two like atoms of a non-metal or metalloid to those atoms.", "The remaining notes are on the crystal's structure and ground state.", "The gap in r²SCAN+U may be too narrow, but a U on Mo or W can also open a gap in a crystal that is really a metal.", "r²SCAN+U can choose the wrong magnetic order, or give one to a crystal that really has none."], "caution": "The crystal's structure or ground state is in some doubt; see the notes after the results.", "structure": {"cell": {"a": 4.154, "b": 5.002, "c": 7.409, "alpha": 83.96, "beta": 90.74, "gamma": 85.55}, "sites": [["Li", "2i", 0.4658, 0.461, 0.6944], ["Ce", "1a", 0, 0, 0], ["Mo", "1b", 0, 0, 0.5], ["F", "2i", 0.1538, 0.761, 0.7414], ["F", "2i", 0.1305, 0.7628, 0.2947], ["F", "2i", 0.355, 0.2669, 0.4877], ["F", "2i", 0.4296, 0.2567, 0.9398]], "relaxed_in": "r²SCAN+U (U = 1 eV on Ce and 2.7 eV on Mo)", "starting_structure": "a calculated one from the Alexandria database"}, "values": {"mean_charges_e": {"Li": 0.92, "Ce": 2.37, "Mo": 2.18, "F": -0.8}, "mean_basin_volumes_Å3": {"Li": 3.1, "Ce": 18.1, "Mo": 12.7, "F": 14.4}}, "ground_state": {"method": "r²SCAN+U", "program": "our DFT code", "energy_above_hull_meV_per_atom": 75, "magnetic_order": "antiferromagnetic"}, "notes_on_the_results": {"notes": ["The remaining notes are on the crystal's structure and ground state.", "The crystal's relaxation moved far from the starting structure."]}, "run_times": {"this_property": ["Our DFT code, r²SCAN+U single point with Bader charges (24 atoms, 144 k-points, spin-polarised): 3.2 min on 16 vCPUs (Intel Xeon)."]}}